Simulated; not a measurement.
{"formula": "Zr2MoO4(PO4)2", "space_group": "Pbcn", "property": "Raman spectrum", "method": {"name": "harmonic modes at Γ, from force constants, Born charges and Raman tensors by perturbation theory in r²SCAN, with Placzek's formula for a powder's areas at 532 nm and 300 K, off resonance", "program": "The DFT code, with our own scripts for the modes, their symmetries and their areas", "known_error": "In our tests on 40 insulators, half of 110 measured Raman lines were met within 1.4%, and nine in ten within 7%; the line of largest area was the one that is measured strongest in 8 of 10 crystals (whose spectra we took from memory), and no efficiency was set against a measured one."}, "notes": ["Strongest means of largest area. Widths aren't calculated, and a narrow line may stand taller.", "Only a few kinds of bond are examined in naming a mode's motion, so it may also stretch others.", "The remaining notes are on the crystal's structure and ground state.", "In a wide-gap oxide of Ti, V, Nb, Ta, Mo or W, the gap in r²SCAN is typically 0 to 15% below the measured edge of absorption, by our tests."], "caution": "Some of these results are doubtful; see the notes after them.", "structure": {"cell": {"a": 12.383, "b": 9.231, "c": 9.392}, "sites": [["Zr", "8d", 0.1301, 0.2263, 0.0473], ["Mo", "4c", 0, 0.5377, 0.25], ["P", "8d", 0.1436, 0.1164, 0.3942], ["O", "8d", 0.0284, 0.1699, 0.4173], ["O", "8d", 0.0693, 0.3514, 0.8723], ["O", "8d", 0.0935, 0.4263, 0.1609], ["O", "8d", 0.1514, 0.0457, 0.9278], ["O", "8d", 0.1762, 0.141, 0.2382], ["O", "8d", 0.2202, 0.1992, 0.493]], "relaxed_in": "r²SCAN", "starting_structure": "a calculated one from the Materials Project"}, "values": {"lines_allowed_by_symmetry": 102, "strongest_line_cm-1": 986, "strongest_line_percent_of_area": 15, "strongest_line_efficiency_1e-9_per_cm_per_sr": 120, "total_efficiency_1e-9_per_cm_per_sr": 770, "lines": [{"frequency_cm-1": 37, "symmetry": "B1g", "area_percent_of_strongest": null, "kinetic_energy_and_motion": "O 87%"}, {"frequency_cm-1": 50, "symmetry": "B3g", "area_percent_of_strongest": null, "kinetic_energy_and_motion": "O 92%"}, {"frequency_cm-1": 66, "symmetry": "Ag", "area_percent_of_strongest": 4, "kinetic_energy_and_motion": "O 78%"}, {"frequency_cm-1": 66, "symmetry": "B1g", "area_percent_of_strongest": "<1", "kinetic_energy_and_motion": "O 93%"}, {"frequency_cm-1": 70, "symmetry": "B3g", "area_percent_of_strongest": "<1", "kinetic_energy_and_motion": "O 48%, Zr 34%"}, {"frequency_cm-1": 71, "symmetry": "B1g", "area_percent_of_strongest": 1, "kinetic_energy_and_motion": "O 54%, Mo 26%"}, {"frequency_cm-1": 73, "symmetry": "B2g", "area_percent_of_strongest": 2, "kinetic_energy_and_motion": "O 82%"}, {"frequency_cm-1": 80, "symmetry": "B3g", "area_percent_of_strongest": "<1", "kinetic_energy_and_motion": "O 73%"}, {"frequency_cm-1": 86, "symmetry": "B2g", "area_percent_of_strongest": 4, "kinetic_energy_and_motion": "O 86%; turns PO₄ groups"}, {"frequency_cm-1": 88, "symmetry": "B3g", "area_percent_of_strongest": "<1", "kinetic_energy_and_motion": "O 39%, Mo 29%, Zr 27%"}, {"frequency_cm-1": 92, "symmetry": "Ag", "area_percent_of_strongest": 3, "kinetic_energy_and_motion": "Zr 52%, O 38%"}, {"frequency_cm-1": 100, "symmetry": "B1g", "area_percent_of_strongest": 2, "kinetic_energy_and_motion": "O 39%, Zr 27%, Mo 21%"}, {"frequency_cm-1": 105, "symmetry": "B2g", "area_percent_of_strongest": "<1", "kinetic_energy_and_motion": "O 50%, Zr 26%, Mo 19%"}, {"frequency_cm-1": 111, "symmetry": "Ag", "area_percent_of_strongest": 6, "kinetic_energy_and_motion": "O 86%"}, {"frequency_cm-1": 118, "symmetry": "B3g", "area_percent_of_strongest": 2, "kinetic_energy_and_motion": "O 49%, Zr 21%, Mo 18%"}, {"frequency_cm-1": 125, "symmetry": "Ag", "area_percent_of_strongest": 4, "kinetic_energy_and_motion": "Zr 45%, O 41%"}, {"frequency_cm-1": 126, "symmetry": "B1g", "area_percent_of_strongest": "<1", "kinetic_energy_and_motion": "O 43%, Zr 34%, Mo 18%"}, {"frequency_cm-1": 135, "symmetry": "B1g", "area_percent_of_strongest": "<1", "kinetic_energy_and_motion": "O 63%, Zr 20%"}, {"frequency_cm-1": 136, "symmetry": "Ag", "area_percent_of_strongest": 13, "kinetic_energy_and_motion": "O 59%, Zr 21%, P 15%"}, {"frequency_cm-1": 138, "symmetry": "B2g", "area_percent_of_strongest": "<1", "kinetic_energy_and_motion": "O 59%, P 19%; shifts PO₄ groups"}, {"frequency_cm-1": 141, "symmetry": "B3g", "area_percent_of_strongest": 3, "kinetic_energy_and_motion": "O 70%, Zr 20%"}, {"frequency_cm-1": 151, "symmetry": "B2g", "area_percent_of_strongest": "<1", "kinetic_energy_and_motion": "O 66%, Zr 19%, P 15%"}, {"frequency_cm-1": 158, "symmetry": "B1g", "area_percent_of_strongest": 1, "kinetic_energy_and_motion": "O 78%"}, {"frequency_cm-1": 161, "symmetry": "Ag", "area_percent_of_strongest": 11, "kinetic_energy_and_motion": "O 66%"}, {"frequency_cm-1": 165, "symmetry": "B3g", "area_percent_of_strongest": "<1", "kinetic_energy_and_motion": "O 71%"}, {"frequency_cm-1": 171, "symmetry": "B2g", "area_percent_of_strongest": 1, "kinetic_energy_and_motion": "O 95%; turns PO₄ groups"}, {"frequency_cm-1": 179, "symmetry": "B3g", "area_percent_of_strongest": 3, "kinetic_energy_and_motion": "O 68%, Mo 16%"}, {"frequency_cm-1": 194, "symmetry": "Ag", "area_percent_of_strongest": 4, "kinetic_energy_and_motion": "O 87%; turns PO₄ groups"}, {"frequency_cm-1": 201, "symmetry": "B3g", "area_percent_of_strongest": 10, "kinetic_energy_and_motion": "O 82%; turns PO₄ groups"}, {"frequency_cm-1": 206, "symmetry": "B1g", "area_percent_of_strongest": "<1", "kinetic_energy_and_motion": "O 59%, Zr 27%"}, {"frequency_cm-1": 212, "symmetry": "Ag", "area_percent_of_strongest": 3, "kinetic_energy_and_motion": "O 63%, Mo 19%"}, {"frequency_cm-1": 212, "symmetry": "B2g", "area_percent_of_strongest": 5, "kinetic_energy_and_motion": "O 58%, Mo 24%, Zr 17%"}, {"frequency_cm-1": 222, "symmetry": "B2g", "area_percent_of_strongest": 3, "kinetic_energy_and_motion": "Zr 75%, O 21%"}, {"frequency_cm-1": 225, "symmetry": "B1g", "area_percent_of_strongest": "<1", "kinetic_energy_and_motion": "O 50%, Zr 44%"}, {"frequency_cm-1": 236, "symmetry": "B3g", "area_percent_of_strongest": 9, "kinetic_energy_and_motion": "Zr 60%, O 39%"}, {"frequency_cm-1": 249, "symmetry": "Ag", "area_percent_of_strongest": 28, "kinetic_energy_and_motion": "Zr 61%, O 37%"}, {"frequency_cm-1": 253, "symmetry": "B1g", "area_percent_of_strongest": 3, "kinetic_energy_and_motion": "O 62%, Mo 21%"}, {"frequency_cm-1": 257, "symmetry": "B3g", "area_percent_of_strongest": "<1", "kinetic_energy_and_motion": "O 53%, Mo 23%, Zr 19%"}, {"frequency_cm-1": 266, "symmetry": "B2g", "area_percent_of_strongest": "<1", "kinetic_energy_and_motion": "Zr 55%, O 41%"}, {"frequency_cm-1": 273, "symmetry": "B1g", "area_percent_of_strongest": 5, "kinetic_energy_and_motion": "O 77%; shifts PO₄ groups"}, {"frequency_cm-1": 281, "symmetry": "B1g", "area_percent_of_strongest": 3, "kinetic_energy_and_motion": "Zr 53%, O 44%"}, {"frequency_cm-1": 291, "symmetry": "B3g", "area_percent_of_strongest": "<1", "kinetic_energy_and_motion": "O 61%, Zr 35%"}, {"frequency_cm-1": 295, "symmetry": "Ag", "area_percent_of_strongest": 3, "kinetic_energy_and_motion": "O 78%"}, {"frequency_cm-1": 300, "symmetry": "Ag", "area_percent_of_strongest": 14, "kinetic_energy_and_motion": "O 67%, Zr 26%"}, {"frequency_cm-1": 300, "symmetry": "B2g", "area_percent_of_strongest": 3, "kinetic_energy_and_motion": "O 82%"}, {"frequency_cm-1": 308, "symmetry": "B3g", "area_percent_of_strongest": "<1", "kinetic_energy_and_motion": "O 74%, Zr 17%"}, {"frequency_cm-1": 308, "symmetry": "B1g", "area_percent_of_strongest": 1, "kinetic_energy_and_motion": "O 71%, Zr 20%"}, {"frequency_cm-1": 311, "symmetry": "B2g", "area_percent_of_strongest": "<1", "kinetic_energy_and_motion": "O 73%, P 20%; shifts PO₄ groups"}, {"frequency_cm-1": 315, "symmetry": "Ag", "area_percent_of_strongest": 20, "kinetic_energy_and_motion": "O 77%, Zr 18%"}, {"frequency_cm-1": 331, "symmetry": "B3g", "area_percent_of_strongest": "<1", "kinetic_energy_and_motion": "O 83%"}, {"frequency_cm-1": 333, "symmetry": "B2g", "area_percent_of_strongest": "<1", "kinetic_energy_and_motion": "O 79%, Zr 15%"}, {"frequency_cm-1": 339, "symmetry": "B2g", "area_percent_of_strongest": "<1", "kinetic_energy_and_motion": "O 92%"}, {"frequency_cm-1": 340, "symmetry": "Ag", "area_percent_of_strongest": 16, "kinetic_energy_and_motion": "O 94%"}, {"frequency_cm-1": 340, "symmetry": "B1g", "area_percent_of_strongest": 2, "kinetic_energy_and_motion": "O 80%"}, {"frequency_cm-1": 349, "symmetry": "Ag", "area_percent_of_strongest": 10, "kinetic_energy_and_motion": "O 94%"}, {"frequency_cm-1": 352, "symmetry": "B1g", "area_percent_of_strongest": "<1", "kinetic_energy_and_motion": "O 81%, Mo 16%"}, {"frequency_cm-1": 355, "symmetry": "B3g", "area_percent_of_strongest": 28, "kinetic_energy_and_motion": "O 80%, Mo 16%"}, {"frequency_cm-1": 365, "symmetry": "B2g", "area_percent_of_strongest": "<1", "kinetic_energy_and_motion": "O 78%, Zr 21%"}, {"frequency_cm-1": 403, "symmetry": "Ag", "area_percent_of_strongest": 15, "kinetic_energy_and_motion": "O 98%; bends PO₄ groups"}, {"frequency_cm-1": 412, "symmetry": "B2g", "area_percent_of_strongest": "<1", "kinetic_energy_and_motion": "O 92%; bends PO₄ groups"}, {"frequency_cm-1": 413, "symmetry": "B1g", "area_percent_of_strongest": "<1", "kinetic_energy_and_motion": "O 99%; bends PO₄ groups"}, {"frequency_cm-1": 413, "symmetry": "B3g", "area_percent_of_strongest": "<1", "kinetic_energy_and_motion": "O 96%; bends PO₄ groups"}, {"frequency_cm-1": 419, "symmetry": "B3g", "area_percent_of_strongest": 1, "kinetic_energy_and_motion": "O 98%; bends PO₄ groups"}, {"frequency_cm-1": 422, "symmetry": "Ag", "area_percent_of_strongest": 18, "kinetic_energy_and_motion": "O 96%; bends PO₄ groups"}, {"frequency_cm-1": 423, "symmetry": "B1g", "area_percent_of_strongest": 3, "kinetic_energy_and_motion": "O 92%; bends PO₄ groups"}, {"frequency_cm-1": 425, "symmetry": "B2g", "area_percent_of_strongest": "<1", "kinetic_energy_and_motion": "O 98%; bends PO₄ groups"}, {"frequency_cm-1": 568, "symmetry": "B1g", "area_percent_of_strongest": "<1", "kinetic_energy_and_motion": "O 55%, P 43%; bends PO₄ groups"}, {"frequency_cm-1": 571, "symmetry": "B3g", "area_percent_of_strongest": "<1", "kinetic_energy_and_motion": "O 55%, P 40%; bends PO₄ groups"}, {"frequency_cm-1": 575, "symmetry": "B2g", "area_percent_of_strongest": 2, "kinetic_energy_and_motion": "O 58%, P 40%; bends PO₄ groups"}, {"frequency_cm-1": 577, "symmetry": "Ag", "area_percent_of_strongest": "<1", "kinetic_energy_and_motion": "O 55%, P 39%; bends PO₄ groups"}, {"frequency_cm-1": 579, "symmetry": "B1g", "area_percent_of_strongest": "<1", "kinetic_energy_and_motion": "O 58%, P 39%; bends PO₄ groups"}, {"frequency_cm-1": 585, "symmetry": "B3g", "area_percent_of_strongest": "<1", "kinetic_energy_and_motion": "O 56%, P 36%; bends PO₄ groups"}, {"frequency_cm-1": 589, "symmetry": "B2g", "area_percent_of_strongest": "<1", "kinetic_energy_and_motion": "O 62%, P 34%; bends PO₄ groups"}, {"frequency_cm-1": 600, "symmetry": "Ag", "area_percent_of_strongest": 3, "kinetic_energy_and_motion": "O 60%, P 32%; bends PO₄ groups"}, {"frequency_cm-1": 625, "symmetry": "Ag", "area_percent_of_strongest": 4, "kinetic_energy_and_motion": "O 64%, P 33%; bends PO₄ groups"}, {"frequency_cm-1": 632, "symmetry": "B3g", "area_percent_of_strongest": 3, "kinetic_energy_and_motion": "O 65%, P 32%; bends PO₄ groups"}, {"frequency_cm-1": 638, "symmetry": "B1g", "area_percent_of_strongest": "<1", "kinetic_energy_and_motion": "O 65%, P 29%; bends PO₄ groups"}, {"frequency_cm-1": 651, "symmetry": "B2g", "area_percent_of_strongest": "<1", "kinetic_energy_and_motion": "O 64%, P 29%; bends PO₄ groups"}, {"frequency_cm-1": 817, "symmetry": "B1g", "area_percent_of_strongest": "<1", "kinetic_energy_and_motion": "O 79%, Mo 20%; stretches Mo–O"}, {"frequency_cm-1": 819, "symmetry": "B3g", "area_percent_of_strongest": 75, "kinetic_energy_and_motion": "O 79%, Mo 20%; stretches Mo–O"}, {"frequency_cm-1": 822, "symmetry": "Ag", "area_percent_of_strongest": 6, "kinetic_energy_and_motion": "O 79%, Mo 21%; stretches Mo–O"}, {"frequency_cm-1": 824, "symmetry": "B2g", "area_percent_of_strongest": 25, "kinetic_energy_and_motion": "O 79%, Mo 20%; stretches Mo–O"}, {"frequency_cm-1": 864, "symmetry": "B1g", "area_percent_of_strongest": 25, "kinetic_energy_and_motion": "O 78%, Mo 17%; stretches Mo–O"}, {"frequency_cm-1": 870, "symmetry": "B3g", "area_percent_of_strongest": 1, "kinetic_energy_and_motion": "O 77%, Mo 16%; stretches Mo–O"}, {"frequency_cm-1": 986, "symmetry": "B2g", "area_percent_of_strongest": "<1", "kinetic_energy_and_motion": "O 94%; stretches Mo–O"}, {"frequency_cm-1": 986, "symmetry": "Ag", "area_percent_of_strongest": 100, "kinetic_energy_and_motion": "O 93%; stretches Mo–O"}, {"frequency_cm-1": 999, "symmetry": "Ag", "area_percent_of_strongest": 35, "kinetic_energy_and_motion": "O 65%, P 35%; stretches P–O antisymmetrically"}, {"frequency_cm-1": 1003, "symmetry": "B2g", "area_percent_of_strongest": 4, "kinetic_energy_and_motion": "O 64%, P 36%; stretches P–O antisymmetrically"}, {"frequency_cm-1": 1005, "symmetry": "B1g", "area_percent_of_strongest": 6, "kinetic_energy_and_motion": "O 61%, P 39%; stretches P–O antisymmetrically"}, {"frequency_cm-1": 1008, "symmetry": "B3g", "area_percent_of_strongest": 16, "kinetic_energy_and_motion": "O 62%, P 38%; stretches P–O antisymmetrically"}, {"frequency_cm-1": 1009, "symmetry": "Ag", "area_percent_of_strongest": 49, "kinetic_energy_and_motion": "O 66%, P 34%; stretches P–O antisymmetrically"}, {"frequency_cm-1": 1024, "symmetry": "B3g", "area_percent_of_strongest": 5, "kinetic_energy_and_motion": "O 64%, P 36%; stretches P–O antisymmetrically"}, {"frequency_cm-1": 1025, "symmetry": "B1g", "area_percent_of_strongest": 11, "kinetic_energy_and_motion": "O 63%, P 37%; stretches P–O antisymmetrically"}, {"frequency_cm-1": 1033, "symmetry": "Ag", "area_percent_of_strongest": 14, "kinetic_energy_and_motion": "O 62%, P 38%; stretches P–O antisymmetrically"}, {"frequency_cm-1": 1033, "symmetry": "B2g", "area_percent_of_strongest": 1, "kinetic_energy_and_motion": "O 65%, P 35%; stretches P–O antisymmetrically"}, {"frequency_cm-1": 1066, "symmetry": "B1g", "area_percent_of_strongest": "<1", "kinetic_energy_and_motion": "O 98%; stretches P–O symmetrically"}, {"frequency_cm-1": 1067, "symmetry": "B3g", "area_percent_of_strongest": "<1", "kinetic_energy_and_motion": "O 94%; stretches P–O"}, {"frequency_cm-1": 1075, "symmetry": "B2g", "area_percent_of_strongest": "<1", "kinetic_energy_and_motion": "O 97%; stretches P–O symmetrically"}, {"frequency_cm-1": 1090, "symmetry": "Ag", "area_percent_of_strongest": 2, "kinetic_energy_and_motion": "O 99%; stretches P–O symmetrically"}, {"frequency_cm-1": 1163, "symmetry": "B3g", "area_percent_of_strongest": "<1", "kinetic_energy_and_motion": "O 71%, P 28%; stretches P–O antisymmetrically"}, {"frequency_cm-1": 1174, "symmetry": "B2g", "area_percent_of_strongest": 2, "kinetic_energy_and_motion": "O 67%, P 33%; stretches P–O antisymmetrically"}, {"frequency_cm-1": 1181, "symmetry": "B1g", "area_percent_of_strongest": "<1", "kinetic_energy_and_motion": "O 69%, P 30%; stretches P–O antisymmetrically"}], "optical_modes_by_where_symmetry_allows_them": {"Raman": "25Ag + 26B1g + 25B2g + 26B3g", "infrared": "25B1u + 24B2u + 25B3u", "neither Raman nor infrared": "25Au"}, "mean_electronic_permittivity": 3.11}, "ground_state": {"method": "r²SCAN", "program": "dft", "energy_above_hull_meV_per_atom": 0, "magnetic_order": "none"}, "notes_on_the_results": {"notes": ["Its lines under 50 cm⁻¹ aren't counted among the strongest, in the shares or in the efficiencies. They lie close to the laser's own line, and their areas go nearly as the inverse square of an unsure frequency. As calculated, and in percent of the strongest line above 50 cm⁻¹, those areas are under 1 at 37 and 1 at 50 cm⁻¹.", "The line at 819 cm⁻¹ is 75% as strong as the strongest, so the calculation's error could make them change places.", "In the vibration at 986 cm⁻¹, with the largest move of an atom taken as 0.1 Å, the first-order changes of length include −0.04 to +0.07 Å for P–O (1.53 to 1.54 Å long), −0.10 to −0.09 Å for Mo–O (1.76 Å long) and −0.04 to +0.10 Å for Zr–O (2.03 to 2.18 Å long, and changing most at 2.15).", "For the three strongest lines above 50 cm⁻¹, the sites with at least 15% of the kinetic energy are: O2 (42%) and O3 (37%) in the Ag line at 986 cm⁻¹; O3 (48%), O2 (30%) and Mo (20%) in the B3g line at 819 cm⁻¹; P (34%), O6 (34%) and O4 (19%) in the Ag line at 1009 cm⁻¹. An element's sites are numbered in the structure's order.", "A separate calculation of its harmonic spectrum, by frozen waves, found no imaginary mode at its own wavevectors."]}, "run_times": {"this_property": ["r²SCAN DFPT Γ-point phonons, permittivity and Born charges with their ground state (68 atoms, 8 k-points, further k-points of its own for the field's response): 7.1 min on 16 vCPUs (Intel Xeon).", "r²SCAN DFPT Raman tensors and χ⁽²⁾ with their ground state (68 atoms, 2×2×2 k-mesh, further k-points of its own for the field's response): 3.0 min on 16 vCPUs (AMD EPYC).", "Together these used 2.7 vCPU-hours."]}}